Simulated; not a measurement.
{"material": "amorphous SiO₂/largely crystalline HfO₂ with an oxide layer of 75% Zr and 25% Pm", "family": "dipole layers between amorphous silica and largely crystalline hafnia", "design": {"dopant": "Zr", "codopant": "Pm", "share": 25}, "added_cations_1e14_per_cm2": {"Pm": 1.81, "Zr": 5.44}, "method": "Learned potentials made this structure. NEP89 quenched the two films, and PET-MAD relaxed them, and then, with every mass set to 25 u, melted the middle of the stack at 5000 K, held it at 3200 K for 4.5 ps, cooled it to 1400 K in 9 ps and then to 100 K, and relaxed it. r²SCAN in our DFT code at 500 eV (PAW, Γ point, dipole correction) then relaxed it for up to 12 steps, towards 0.12 eV/Å. Atoms tagged 0 stayed where the potentials put them, and those tagged 2 moved as one body. The undoped stacks' and crystalline oxides' values were calculated beforehand in our DFT code, with the same PAW files. A threshold shift is the vacuum step of a blank, which is the same stack with a layer of HfO₂, less this stack's. The learned potential is poor for open 4f shells, so it melted La in place of Pm, and only the DFT relaxation tells the two apart. There Pm is trivalent, with its 4f electrons held in the core, so their levels are left out of the gap.", "check_against_measurements": "This method missed its check: for six elements, differences between mean shifts were 0.32 V off, where 0.25 was allowed and predicting no change gives 0.44. That supports a large change's direction, and not its size. The other quantities are unchecked. No measured shift was compared for Pm. No measured shift was compared for Zr.", "limits": "There is no silicon channel, gate metal or fixed charge, and the layer was put at the interface by hand. The potentials have no explicit long-range electrostatics. PET-MAD's energies favour large dipoles more than r²SCAN's do, so it probably exaggerates differences between layers. The slab's free faces can set its gap. The melt's height is fixed by an assumed volume for each oxide, which the added thickness mostly repeats.", "note": "This is one small glass. Its step scatters from glass to glass by 0.6 to 1.2 V, depending on the layer, so only the mean of many is a prediction. A state's shares are as our DFT code divides it among the atoms, and another division would give other shares.", "caution": "Some of these results are doubtful; see the notes after them.", "zero_of_the_shifts": "The blank only adds HfO₂ to HfO₂, which should shift nothing, yet its vacuum step lies 0.26 ± 0.05 V from that of the stack with no layer, for an unknown cause. So the zero of these shifts is unsure by about that much, and those from the blank were mostly more negative than the measured ones. This layer's mean shift is negative from the blank and positive from the stack with no layer, so the calculation doesn't show which way it moves a threshold.", "threshold_shift_of_all_cells_V": {"mean": -0.224, "standard_error": 0.069, "cells": 126, "mean_from_the_stack_with_no_layer": 0.037}, "r2SCAN": {"vacuum_step_hafnia_less_silica_eV": -1.564, "slab_gap_eV": 4.334, "highest_filled_state_shares": {"O": 0.95, "Si": 0.01, "Hf": 0.02, "Zr": 0.02, "Pm": 0.0}, "lowest_empty_state_shares": {"O": 0.39, "Si": 0.0, "Hf": 0.61, "Zr": 0.0, "Pm": 0.0}, "threshold_shift_V": 0.175, "largest_force_left_eV_per_angstrom": 0.113, "dopants": {"Pm": {"effective_coordination_number": 6.26, "oxygen_bond_angstrom": 2.414, "share_of_its_oxygens_on_Si": 0.54, "share_of_its_oxygens_on_Hf": 0.38}, "Zr": {"effective_coordination_number": 5.55, "oxygen_bond_angstrom": 2.104, "share_of_its_oxygens_on_Si": 0.48, "share_of_its_oxygens_on_Hf": 0.63}}, "Si_O_Si_bridges": 39, "oxygens_on_one_Si": 18, "O_O_bonds": 0}, "structure_from_the_learned_potentials": {"cell_angstrom": [10.5, 10.5, 29.0], "elements": "O O O Si O O Si Si O O O O O O Si O O Si Si O O O Si O O Si Si Si Si O O O Si Si O O O O O O O O O Si O Si O O O O O O Si Si Si O Si O Si O Si O O Si O Si Si O O O O O O O Hf O O O Hf O O O Hf O O O O Hf Hf Hf O Hf Hf Hf O Hf Hf O Hf O Hf Hf O O O Hf Hf O O O O O Hf O O O Hf O O O Hf Hf O Hf O Hf Hf O O O O O O O O O Hf O O O O O O O O Zr Zr O Zr O Zr O Zr O Pm O O O O O O Pm Zr O O O O", "tags": "00101011101100111000011000001111010101111000110011001100011111110000110021212221121112122211212111211121221221111212221222212111111222112222121211111111111111111111111", "positions_angstrom": [[1.993, 1.491, 8.921], [4.124, 2.274, 7.524], [2.358, 8.327, 12.281], [9.264, 4.665, 6.0], [8.795, 8.894, 10.014], [5.684, 2.677, 5.493], [5.281, 9.285, 9.359], [3.211, 3.883, 11.522], [8.261, 0.908, 10.347], [8.797, 4.752, 7.555], [0.066, 7.17, 12.488], [0.544, 5.678, 9.543], [2.145, 7.383, 7.984], [10.11, 0.345, 8.676], [6.237, 3.88, 11.048], [4.039, 10.371, 12.342], [3.209, 3.507, 9.92], [0.971, 0.713, 7.914], [4.201, 2.12, 5.918], [4.209, 0.537, 5.556], [8.827, 8.846, 6.01], [2.739, 2.678, 12.495], [8.729, 10.308, 9.257], [0.707, 1.694, 6.631], [6.186, 9.282, 5.989], [2.077, 8.446, 6.752], [9.853, 7.606, 6.319], [4.667, 9.713, 6.377], [4.2, 0.422, 13.862], [7.326, 7.906, 11.899], [7.338, 4.578, 12.001], [6.548, 4.222, 9.471], [0.854, 7.152, 8.949], [7.555, 4.801, 13.583], [7.365, 2.613, 7.624], [4.798, 4.387, 11.666], [4.688, 10.034, 7.966], [4.027, 8.734, 10.254], [2.444, 5.159, 12.258], [0.88, 8.241, 10.178], [4.82, 7.91, 12.766], [10.065, 7.369, 7.946], [2.804, 2.816, 5.345], [7.881, 3.848, 8.541], [5.903, 10.465, 10.257], [6.889, 0.806, 11.201], [1.689, 9.894, 7.356], [1.978, 3.761, 7.622], [10.115, 4.584, 11.657], [8.499, 6.295, 10.119], [3.549, 8.567, 6.076], [7.71, 10.076, 8.013], [3.822, 8.837, 11.862], [9.657, 5.111, 10.229], [2.926, 2.761, 8.491], [8.186, 3.61, 5.327], [1.425, 3.113, 6.237], [6.389, 8.037, 9.37], [1.867, 7.593, 15.757], [0.62, 1.498, 15.828], [7.72, 7.72, 10.347], [6.89, 4.851, 16.703], [7.07, 0.182, 12.702], [0.8, 8.415, 11.808], [9.304, 6.249, 5.583], [7.235, 2.443, 6.001], [7.643, 9.903, 6.402], [7.726, 0.898, 5.711], [6.29, 2.293, 11.343], [9.039, 3.701, 9.66], [0.268, 4.088, 5.666], [0.856, 7.983, 5.768], [8.573, 4.846, 23.621], [6.89, 6.974, 18.557], [2.029, 3.093, 23.245], [0.467, 3.373, 14.102], [8.57, 1.347, 23.616], [0.557, 10.094, 21.859], [9.943, 8.344, 22.146], [9.817, 1.358, 19.992], [4.814, 1.944, 14.012], [0.555, 3.096, 21.857], [5.533, 8.326, 17.718], [2.76, 0.518, 14.571], [9.772, 4.81, 20.015], [3.28, 10.101, 21.661], [4.424, 8.358, 19.92], [2.029, 10.094, 23.247], [2.029, 6.593, 23.24], [7.28, 6.594, 23.248], [4.802, 3.101, 18.18], [8.687, 3.103, 19.496], [4.695, 8.346, 22.143], [0.41, 8.443, 18.279], [3.323, 8.346, 23.613], [8.447, 10.277, 19.535], [8.545, 6.416, 19.567], [9.406, 2.501, 17.677], [7.276, 3.093, 23.245], [1.813, 8.232, 19.739], [5.725, 1.144, 18.245], [6.723, 1.433, 14.554], [0.88, 1.345, 23.673], [6.298, 8.014, 15.936], [3.324, 4.843, 23.611], [9.943, 1.344, 22.145], [2.258, 2.472, 14.433], [6.132, 8.348, 23.673], [5.805, 3.093, 21.855], [8.531, 8.684, 14.487], [1.994, 1.38, 19.674], [7.294, 1.58, 19.46], [3.092, 10.074, 19.511], [3.282, 6.596, 21.657], [1.789, 7.04, 17.343], [5.808, 6.596, 21.858], [4.69, 1.343, 22.145], [0.882, 4.847, 23.671], [9.469, 8.385, 19.984], [8.531, 10.094, 21.662], [7.278, 10.094, 23.245], [9.941, 4.845, 22.146], [8.574, 8.344, 23.619], [5.776, 4.97, 18.256], [0.882, 8.342, 23.672], [3.155, 6.646, 19.539], [3.166, 3.106, 19.442], [6.817, 9.737, 18.545], [9.685, 10.088, 17.979], [4.416, 6.528, 17.902], [2.133, 4.97, 18.997], [8.53, 6.594, 21.663], [0.558, 6.594, 21.851], [6.131, 4.844, 23.67], [1.717, 10.033, 17.963], [4.43, 4.914, 20.054], [4.694, 4.844, 22.141], [6.129, 1.344, 23.672], [3.276, 3.09, 21.658], [3.322, 1.346, 23.621], [7.32, 4.614, 19.494], [8.527, 3.098, 21.661], [9.612, 6.886, 17.942], [5.81, 10.095, 21.852], [9.009, 5.352, 14.085], [0.453, 5.362, 13.193], [9.587, 2.867, 15.56], [4.389, 10.098, 17.883], [1.646, 4.826, 16.919], [0.634, 8.681, 15.767], [10.047, 9.93, 14.467], [8.795, 1.004, 14.759], [6.65, 8.592, 13.634], [7.562, 3.31, 14.332], [8.202, 6.575, 16.064], [1.452, 6.211, 14.961], [5.459, 10.1, 14.538], [2.945, 4.067, 15.446], [6.502, 5.948, 14.082], [3.362, 7.866, 15.319], [6.524, 1.454, 16.475], [4.058, 6.026, 14.04], [0.665, 1.293, 18.042], [4.463, 1.253, 19.98], [1.938, 2.908, 17.716], [10.294, 4.572, 16.485], [0.181, 9.738, 12.58]]}, "structure_after_r2SCAN": {"cell_angstrom": [10.5, 10.5, 29.0], "elements": "O O O Si O O Si Si O O O O O O Si O O Si Si O O O Si O O Si Si Si Si O O O Si Si O O O O O O O O O Si O Si O O O O O O Si Si Si O Si O Si O Si O O Si O Si Si O O O O O O O Hf O O O Hf O O O Hf O O O O Hf Hf Hf O Hf Hf Hf O Hf Hf O Hf O Hf Hf O O O Hf Hf O O O O O Hf O O O Hf O O O Hf Hf O Hf O Hf Hf O O O O O O O O O Hf O O O O O O O O Zr Zr O Zr O Zr O Zr O Pm O O O O O O Pm Zr O O O O", "tags": "00101011101100111000011000001111010101111000110011001100011111110000110021212221121112122211212111211121221221111212221222212111111222112222121211111111111111111111111", "positions_angstrom": [[1.993, 1.491, 8.921], [4.124, 2.274, 7.524], [2.481, 8.187, 12.243], [9.264, 4.665, 6.0], [8.832, 8.914, 10.016], [5.684, 2.677, 5.493], [5.299, 9.316, 9.346], [3.284, 3.864, 11.466], [8.258, 0.952, 10.268], [8.797, 4.752, 7.555], [0.115, 7.187, 12.473], [0.575, 5.656, 9.499], [2.145, 7.383, 7.984], [10.11, 0.345, 8.676], [6.296, 3.914, 11.028], [4.037, 10.348, 12.345], [3.302, 3.51, 9.878], [0.971, 0.713, 7.914], [4.201, 2.12, 5.918], [4.209, 0.537, 5.556], [8.827, 8.846, 6.01], [2.812, 2.662, 12.418], [8.738, 10.308, 9.239], [0.707, 1.694, 6.631], [6.186, 9.282, 5.989], [2.077, 8.446, 6.752], [9.853, 7.606, 6.319], [4.667, 9.713, 6.377], [4.276, 0.358, 13.87], [7.525, 7.783, 11.913], [7.408, 4.698, 11.885], [6.539, 4.221, 9.443], [0.854, 7.152, 8.949], [7.602, 4.862, 13.477], [7.365, 2.613, 7.624], [4.86, 4.399, 11.665], [4.688, 10.034, 7.966], [4.029, 8.77, 10.203], [2.528, 5.179, 12.112], [0.919, 8.23, 10.172], [5.006, 7.941, 12.593], [10.065, 7.369, 7.946], [2.804, 2.816, 5.345], [7.881, 3.848, 8.541], [5.854, 10.572, 10.188], [6.899, 0.838, 11.115], [1.689, 9.894, 7.356], [1.978, 3.761, 7.622], [10.161, 4.581, 11.602], [8.544, 6.291, 10.013], [3.549, 8.567, 6.076], [7.71, 10.076, 8.013], [3.899, 8.83, 11.815], [9.681, 5.101, 10.177], [2.926, 2.761, 8.491], [8.186, 3.61, 5.327], [1.425, 3.113, 6.237], [6.422, 8.084, 9.426], [2.172, 7.684, 15.494], [0.676, 1.46, 15.503], [7.788, 7.711, 10.337], [7.576, 4.745, 16.53], [7.103, 0.121, 12.559], [0.911, 8.398, 11.803], [9.304, 6.249, 5.583], [7.235, 2.443, 6.001], [7.643, 9.903, 6.402], [7.726, 0.898, 5.711], [6.384, 2.341, 11.418], [9.042, 3.683, 9.648], [0.268, 4.088, 5.666], [0.856, 7.983, 5.768], [8.922, 4.908, 23.166], [7.229, 7.003, 18.118], [2.377, 3.155, 22.79], [0.711, 3.478, 14.04], [8.919, 1.409, 23.162], [0.906, 10.156, 21.404], [10.292, 8.405, 21.691], [10.139, 1.442, 19.545], [4.827, 1.916, 13.987], [0.904, 3.157, 21.403], [5.807, 8.368, 17.397], [2.853, 0.483, 14.594], [10.094, 4.869, 19.55], [3.629, 10.163, 21.207], [4.764, 8.377, 19.444], [2.378, 10.156, 22.792], [2.378, 6.655, 22.786], [7.629, 6.656, 22.794], [5.164, 3.148, 17.742], [8.932, 3.201, 19.086], [5.044, 8.408, 21.688], [0.718, 8.531, 17.892], [3.672, 8.408, 23.158], [8.761, 10.356, 19.105], [8.871, 6.473, 19.143], [9.636, 2.57, 17.298], [7.625, 3.155, 22.79], [2.156, 8.318, 19.348], [6.045, 1.171, 17.871], [6.854, 1.469, 14.248], [1.229, 1.407, 23.218], [6.611, 8.021, 15.645], [3.672, 4.905, 23.156], [10.292, 1.406, 21.691], [2.487, 2.485, 14.392], [6.481, 8.41, 23.218], [6.154, 3.155, 21.4], [8.746, 8.854, 14.398], [2.318, 1.497, 19.227], [7.599, 1.631, 19.082], [3.383, 10.152, 19.083], [3.631, 6.658, 21.202], [2.156, 7.089, 17.077], [6.157, 6.658, 21.404], [5.039, 1.405, 21.69], [1.231, 4.909, 23.216], [9.798, 8.458, 19.556], [8.88, 10.156, 21.207], [7.627, 10.156, 22.79], [10.29, 4.906, 21.691], [8.922, 8.406, 23.164], [6.163, 5.0, 17.852], [1.231, 8.403, 23.217], [3.46, 6.68, 19.066], [3.51, 3.16, 18.972], [7.11, 9.771, 18.196], [9.962, 10.166, 17.532], [4.764, 6.517, 17.462], [2.442, 4.952, 18.607], [8.879, 6.656, 21.208], [0.906, 6.656, 21.396], [6.48, 4.906, 23.215], [1.995, 10.132, 17.588], [4.766, 4.972, 19.598], [5.043, 4.906, 21.686], [6.478, 1.406, 23.217], [3.625, 3.152, 21.203], [3.671, 1.408, 23.166], [7.576, 4.707, 19.257], [8.876, 3.16, 21.206], [9.934, 6.98, 17.529], [6.158, 10.157, 21.398], [9.11, 5.269, 13.999], [0.617, 5.358, 13.062], [9.605, 3.054, 15.283], [4.683, 10.154, 17.477], [1.896, 4.911, 16.546], [0.904, 8.708, 15.576], [10.261, 10.149, 14.368], [8.957, 1.213, 14.325], [6.819, 8.607, 13.583], [7.549, 3.362, 14.127], [8.524, 6.695, 15.781], [1.734, 6.302, 14.713], [5.594, 10.105, 14.47], [3.266, 4.237, 15.078], [6.56, 5.972, 14.017], [3.66, 7.955, 15.049], [6.929, 1.471, 16.168], [4.166, 6.084, 13.737], [0.922, 1.374, 17.628], [4.778, 1.32, 19.559], [2.28, 2.907, 17.129], [10.534, 4.692, 16.251], [0.414, 9.78, 12.522]]}, "notes_on_the_results": {"known_limit": "Where our DFT code holds a lanthanide's 4f shell in the core, it uses pslibrary's PAW files with an added f projector. That projector was set by agreement with VASP, so a repeat in VASP isn't wholly independent. "}, "run_times": ["melt and quench of 2 cells with the learned potential PET-MAD, 64 runs (167 atoms): 2,367 to 5,759 s each on 4 vCPUs (AMD EPYC, Intel Xeon).", "r²SCAN relaxation in our DFT code, 127 runs (167 atoms): 127 to 958 s each on 16 vCPUs (AMD EPYC, Intel Xeon).", "HSE06 single point in our DFT code, 4 runs (167 atoms): 510 to 1,216 s each on 16 vCPUs (AMD EPYC, Intel Xeon)."]}